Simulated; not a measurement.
{"formula": "La6SnTe5", "space_group": "C2/m", "property": "orbital make-up of the electronic states", "method": {"name": "r²SCAN+rVV10, with Löwdin's projections of the states", "program": "our DFT code", "known_error": "In our tests on 61 crystals, our DFT code and VASP agreed within 0.05 eV on a centre and 1 point on a share nine times in ten, but another choice of orbitals often changes a share by 10 to 60% of itself, and typically moves a centre by 0.1 eV, or by 0.3 for an early metal's d and 0.7 for a metal's p."}, "notes": ["Our DFT code projects the states on free atoms' orbitals, made orthogonal by Löwdin's method, and our own script averages over energy, so counts and shares are approximate.", "A shell's centre is the mean energy of the middle 80% of its filled states, over all its element's atoms, and its marks are the means around their 10% and 90% points. Its count includes its share of the bonds, so a formally empty shell has one too.", "Energies are from the Fermi level, and states are counted down to −12 eV, or −17 for La 5d, Sn 5s, Sn 5p, Te 5s and Te 5p. A shell may have gaps between its marks, so its centre is a mean and needn't be a level. Weight in a distant band can pull a mark far out, and the centre too.", "Densities of states are of both spins, and are converged to about 5%, except beside narrow peaks and in dips. Those at the Fermi level are averaged over about 0.1 eV, so beside a steep edge they take in its tail.", "The rest of the states lies in shells that aren't named, such as most elements' outer s, or in no orbital, as between the atoms. Most metals' empty p shells aren't projected on, so their neighbours' counts and shares take in part of that weight.", "The d shell of La is wide enough to take in part of the neighbours' states, so its weight in the filled states and at the Fermi level can be too high.", "The f shell of La is empty in the free atom, so its count is mixed in from other states, and its weight in the filled states and at the Fermi level depends much on the projection.", "These states are calculated without spin–orbit coupling, which would split Sn 5p and Te 5p."], "values": {"filled_shells": {"La 5d": {"electrons_per_atom": 2.1, "centre_eV": null, "lower_mark_eV": null, "upper_mark_eV": -0.3}, "La 4f": {"electrons_per_atom": 0.2, "centre_eV": -1.97, "lower_mark_eV": -4.1, "upper_mark_eV": -0.1}, "Sn 5s": {"electrons_per_atom": 1.3, "centre_eV": -7.12, "lower_mark_eV": -7.2, "upper_mark_eV": -6.3}, "Sn 5p": {"electrons_per_atom": 3.0, "centre_eV": -1.6, "lower_mark_eV": -2.4, "upper_mark_eV": -1.3}, "Te 5s": {"electrons_per_atom": 1.6, "centre_eV": -12.17, "lower_mark_eV": -12.4, "upper_mark_eV": -12.0}, "Te 5p": {"electrons_per_atom": 4.4, "centre_eV": -3.92, "lower_mark_eV": -4.8, "upper_mark_eV": -3.2}}, "states_at_the_fermi_level_per_eV_per_atom": 0.53, "mean_states_per_eV_per_atom_in_ranges_from_the_fermi_level": {"−1.5 to 0 eV": 0.29, "−0.3 to 0 eV": 0.47, "0 to 0.3 eV": 0.62, "0 to 1.5 eV": 2.48}, "shares_at_the_fermi_level_percent": {"La 5d": 72, "La 4f": 15, "Te 5p": 5, "Sn 5p": 2, "the rest": 6}, "states_at_the_fermi_level_per_eV_per_atom_of_its_element": {"La 5d": 0.76, "La 4f": 0.16, "Sn 5s": 0.003, "Sn 5p": 0.15, "Te 5s": 0.003, "Te 5p": 0.064}}, "structure": {"cell": {"a": 7.942, "b": 13.774, "c": 7.945, "beta": 109.46}, "sites": [["La", "4i", 0.2446, 0, 0.753], ["La", "8j", 0.2453, 0.1633, 0.2458], ["Sn", "2a", 0, 0, 0], ["Te", "2d", 0, 0.5, 0.5], ["Te", "4g", 0, 0.3336, 0], ["Te", "4h", 0, 0.1688, 0.5]], "relaxed_in": "r²SCAN+rVV10", "starting_structure": "a calculated one from the Alexandria database"}, "ground_state": {"method": "r²SCAN+rVV10", "program": "our DFT code", "energy_above_hull_meV_per_atom": 0, "magnetic_order": "none"}, "notes_on_the_results": {"notes": ["Part of La 5d lies far down, among the s bands, which pull its lower mark down to −7.9 eV, and can pull its centre too, which comes out at −2.87 eV, so neither is given as a value.", "Within 1.5 eV of the Fermi level the density of states, per eV and atom and averaged over about 0.1 eV, is highest (12.27) at the upper end of that range. Within 1.5 eV of the Fermi level it is lowest (0.059) at −1.20 eV."]}, "run_times": {"this_property": ["Our DFT code, r²SCAN+rVV10 single point with density of states (12 atoms, 180 k-points, 900-point k-mesh for the density of states): 77 s on 16 vCPUs (AMD EPYC)."]}}